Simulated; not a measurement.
{"material": "K(110) on ZrO₂(001) (baddeleyite structure)", "family": "metal films on oxides and halides", "design": {"metal": "K(110)", "substrate": "ZrO2(001)"}, "interface": "K(110) on ZrO₂(001) (baddeleyite structure)", "metal_structure": "bcc", "model": "A clean film on a clean face, at 0 K. It is strained to a common cell with at least six of its atoms to a layer, and never to a smaller one or a multiple of that, even where the two lattices match, so it usually meets the face at many different sites. The work of adhesion is the work to part them, or twice the metal's surface energy if that is less. The contact angle follows from it by the Young–Dupré equation.", "method": "r²SCAN+rVV10 with PAW at 450 eV, in the DFT code. The learned potential PET-MAD searched for the face's reconstruction and the film's placing, and DFT relaxed the lowest that it found, with the ceramic's lower half held and the film's outer layers rigid. There is no dipole correction. Each material's crystal and surface energy, and an insulator's band edges, were calculated once beforehand, and aren't among this design's timed runs.", "check_against_measurements": {"summary": "The work of adhesion was compared with published wetting, mostly read at second hand (Harding 1970, Ogino 1973, Li 1992, Gladkikh 2015, and others). Nearly all is of liquid drops, whose works were divided by 0.78, the median ratio of the liquids' measured tensions to the calculated surface energies. On 46 pairs, changes were 0.73 J/m² off, against 0.84 for predicting none, but changes of substrate alone were no better than predicting none, and Fe, Co and Ni on silica came out about 1 J/m² too low. So the least change is supported only for a change of metal. A single contact angle, fitted to all pairs, does better, at 0.60. Pairs that reacted in the laboratory were left out, though some are allowed here, such as Ti on MgO. The angle was not scored, and the height and the barrier are unchecked. Three pairs that were found later, on Y₂O₃ and BaTiO₃, were missed by 0.4 to 0.6 J/m², and leave those figures nearly as they are. Only 16 of the listed crystals were compared, so the rest are unchecked, as are films of Sb, Bi and compounds.", "properties": {"work of adhesion": {"bar": "missed, with an error in a change of 0.73 J/m² where at most 0.45 was allowed, and 73% of signs right where 80% were needed", "least_change_taken_as_resolved": "0.8 J/m²"}}, "failed": {"a work of adhesion's change between two substrates": "an error in a change of 0.68 J/m², against a bar of 0.45 and 0.60 for predicting no change"}}, "known_limit": "The work to part is the strained film's, while the metal's surface energy is the unstrained one. The contact angle, the cap on the work of adhesion and any interface energy therefore mix the two, and may be biased where the strain changes the film's area by over 5%, as it does in this cell. The size of that bias wasn't calculated.", "warnings": ["A barrier below about 1 eV may be no barrier at all, since r²SCAN's Fermi level stops near its own conduction edge, which lies up to 0.8 eV below HSE06's."], "caution": "Some of these results are doubtful; see the notes after them.", "work_of_adhesion_J_per_m2": 0.26, "work_to_part_J_per_m2": 0.61, "work_to_part_before_sides_relax_J_per_m2": 0.83, "work_to_part_by_PET_MAD_J_per_m2": 0.68, "given_back_as_sides_relax_J_per_m2": {"film": 0.06, "ceramic": 0.16}, "contact_angle_degrees": 0, "metal_surface_energy_J_per_m2": 0.13, "ceramic_surface_energy_mean_of_both_faces_J_per_m2": 1.85, "first_layer_above_highest_ceramic_atom_angstrom": 2.02, "first_layer_to_nearest_ceramic_atom": {"K–O": {"least_angstrom": 2.61, "mean_angstrom": 2.66, "film_atoms": 6, "film_atoms_near_the_least": 6, "near_means_within_angstrom": 0.35}, "K–Zr": {"least_angstrom": 3.61, "mean_angstrom": 3.74, "film_atoms": 6, "film_atoms_near_the_least": 6, "near_means_within_angstrom": 0.35}}, "in_the_top_angstrom_of_a_cell_of_the_bare_face": "2 O and 1 Zr", "area_angstrom2": 107.4, "film_principal_strains": [-0.0322, -0.0695], "angle_as_laid_between_film_shortest_in_plane_bond_and_face_shortest_repeat_degrees": 53.7, "k_mesh": [5, 1, 1], "electron_barrier_with_HSE06_edges_eV": 0.44, "ceramic_HSE06_gap_on_its_mesh_eV": 5.23, "barrier_range_over_the_middle_atoms_eV": 0.53, "barrier_definition": "The bulk's HSE06 conduction edge, lined up on the electrostatic potential at the slab's middle atoms, less the slab's r²SCAN+rVV10 Fermi level. The range is the span of those atoms' line-ups. That span is between single sites of a thin, relaxed slab, and isn't the mean's error. In 173 test designs the innermost atoms alone moved the mean by at most about 0.25 eV.", "bulk_HSE06_and_r2SCAN_edges_seconds_on_16_CPUs": 103, "crystals": ["ZrO₂ is indexed in P21/c, with a = 5.131 Å, b = 5.232 Å, c = 5.290 Å, β = 99.2°, as DFT relaxed it."], "structure_relaxed_by_PET_MAD": {"cell_angstrom": [[5.131, 0.0, 0.0], [0.0, 20.929, 0.0], [0.0, 0.0, 34.773]], "elements": ["O", "O", "O", "O", "O", "O", "O", "O", "Zr", "Zr", "Zr", "Zr", "Zr", "Zr", "Zr", "Zr", "O", "O", "O", "O", "O", "O", "O", "O", "O", "O", "O", "O", "O", "O", "O", "O", "Zr", "Zr", "Zr", "Zr", "Zr", "Zr", "Zr", "Zr", "O", "O", "O", "O", "O", "O", "O", "O", "O", "O", "O", "O", "O", "O", "O", "O", "Zr", "Zr", "Zr", "Zr", "Zr", "Zr", "Zr", "Zr", "O", "O", "O", "O", "O", "O", "O", "O", "O", "O", "O", "O", "O", "O", "O", "O", "Zr", "Zr", "Zr", "Zr", "Zr", "Zr", "Zr", "Zr", "O", "O", "O", "O", "O", "O", "O", "O", "K", "K", "K", "K", "K", "K", "K", "K", "K", "K", "K", "K", "K", "K", "K", "K", "K", "K", "K", "K", "K", "K", "K", "K"], "positions_angstrom": [[1.502, 1.522, 5.5], [1.502, 6.755, 5.5], [1.502, 11.987, 5.5], [1.502, 17.219, 5.5], [3.831, 4.196, 5.853], [3.831, 9.428, 5.853], [3.831, 14.66, 5.853], [3.831, 19.893, 5.853], [0.28, 0.241, 6.418], [0.28, 5.473, 6.418], [0.28, 10.706, 6.418], [0.28, 15.938, 6.418], [2.656, 2.786, 6.655], [2.656, 8.018, 6.655], [2.656, 13.25, 6.655], [2.656, 18.483, 6.655], [4.166, 1.551, 7.164], [4.166, 6.784, 7.164], [4.166, 12.016, 7.164], [4.166, 17.248, 7.164], [1.073, 3.913, 7.59], [1.073, 9.145, 7.59], [1.073, 14.378, 7.59], [1.073, 19.61, 7.59], [1.43, 1.223, 8.071], [1.43, 6.456, 8.071], [1.43, 11.688, 8.071], [1.43, 16.92, 8.071], [3.413, 3.55, 8.598], [3.413, 8.782, 8.598], [3.413, 14.015, 8.598], [3.413, 19.247, 8.598], [5.085, 2.394, 9.004], [5.085, 7.626, 9.004], [5.085, 12.858, 9.004], [5.085, 18.091, 9.004], [2.214, 4.996, 9.369], [2.214, 10.229, 9.369], [2.214, 15.461, 9.369], [2.214, 20.693, 9.369], [3.872, 0.945, 9.763], [3.872, 6.177, 9.763], [3.872, 11.41, 9.763], [3.872, 16.642, 9.763], [0.624, 3.881, 10.402], [0.624, 9.114, 10.402], [0.624, 14.346, 10.402], [0.624, 19.578, 10.402], [1.088, 1.317, 10.754], [1.071, 6.571, 10.772], [1.098, 11.791, 10.766], [1.097, 17.014, 10.763], [3.01, 4.248, 11.255], [2.992, 9.505, 11.293], [3.014, 14.725, 11.272], [3.028, 19.935, 11.243], [4.637, 0.213, 11.628], [4.617, 5.468, 11.646], [4.639, 10.69, 11.662], [4.646, 15.906, 11.642], [1.766, 2.841, 11.991], [1.736, 8.103, 12.045], [1.804, 13.293, 12.034], [1.802, 18.532, 12.001], [3.392, 1.601, 12.522], [3.35, 6.849, 12.525], [3.493, 12.152, 12.531], [3.459, 17.334, 12.538], [0.273, 3.969, 12.97], [0.246, 9.234, 13.022], [0.379, 14.494, 13.007], [0.35, 19.707, 12.984], [0.648, 1.352, 13.502], [0.571, 6.528, 13.504], [0.719, 11.822, 13.517], [0.718, 17.101, 13.524], [2.706, 3.709, 13.864], [2.654, 8.917, 13.964], [2.813, 14.204, 13.933], [2.802, 19.463, 13.852], [4.195, 2.449, 14.328], [4.124, 7.643, 14.389], [4.292, 12.918, 14.395], [4.284, 18.227, 14.35], [1.419, 4.993, 14.566], [1.416, 10.274, 14.692], [1.575, 15.566, 14.57], [1.537, 20.77, 14.556], [3.011, 1.128, 15.326], [2.876, 6.281, 15.366], [3.055, 11.569, 15.283], [3.116, 16.862, 15.324], [0.175, 3.768, 15.601], [0.155, 8.799, 15.615], [0.332, 14.433, 15.649], [0.338, 19.546, 15.619], [4.214, 16.198, 17.662], [6.842, 13.021, 17.493], [4.028, 24.311, 17.955], [6.229, 20.073, 18.264], [4.089, 31.175, 17.532], [6.625, 28.222, 17.544], [6.644, 16.982, 21.649], [4.132, 13.478, 21.487], [6.558, 23.959, 21.718], [3.935, 20.546, 21.901], [6.638, 30.971, 21.527], [4.027, 27.499, 21.518], [4.007, 16.902, 25.524], [6.572, 13.413, 25.524], [4.007, 23.878, 25.524], [6.572, 20.39, 25.524], [4.007, 30.854, 25.524], [6.572, 27.366, 25.524], [6.572, 16.902, 29.273], [4.007, 13.413, 29.273], [6.572, 23.878, 29.273], [4.007, 20.39, 29.273], [6.572, 30.854, 29.273], [4.007, 27.366, 29.273]]}, "structure_relaxed_by_DFT": {"cell_angstrom": [[5.131, 0.0, 0.0], [0.0, 20.929, 0.0], [0.0, 0.0, 34.773]], "elements": ["O", "O", "O", "O", "O", "O", "O", "O", "Zr", "Zr", "Zr", "Zr", "Zr", "Zr", "Zr", "Zr", "O", "O", "O", "O", "O", "O", "O", "O", "O", "O", "O", "O", "O", "O", "O", "O", "Zr", "Zr", "Zr", "Zr", "Zr", "Zr", "Zr", "Zr", "O", "O", "O", "O", "O", "O", "O", "O", "O", "O", "O", "O", "O", "O", "O", "O", "Zr", "Zr", "Zr", "Zr", "Zr", "Zr", "Zr", "Zr", "O", "O", "O", "O", "O", "O", "O", "O", "O", "O", "O", "O", "O", "O", "O", "O", "Zr", "Zr", "Zr", "Zr", "Zr", "Zr", "Zr", "Zr", "O", "O", "O", "O", "O", "O", "O", "O", "K", "K", "K", "K", "K", "K", "K", "K", "K", "K", "K", "K", "K", "K", "K", "K", "K", "K", "K", "K", "K", "K", "K", "K"], "positions_angstrom": [[1.502, 1.522, 5.5], [1.502, 6.755, 5.5], [1.502, 11.987, 5.5], [1.502, 17.219, 5.5], [3.831, 4.196, 5.853], [3.831, 9.428, 5.853], [3.831, 14.66, 5.853], [3.831, 19.893, 5.853], [0.28, 0.241, 6.418], [0.28, 5.473, 6.418], [0.28, 10.706, 6.418], [0.28, 15.938, 6.418], [2.656, 2.786, 6.655], [2.656, 8.018, 6.655], [2.656, 13.25, 6.655], [2.656, 18.483, 6.655], [4.166, 1.551, 7.164], [4.166, 6.784, 7.164], [4.166, 12.016, 7.164], [4.166, 17.248, 7.164], [1.073, 3.913, 7.59], [1.073, 9.145, 7.59], [1.073, 14.378, 7.59], [1.073, 19.61, 7.59], [1.43, 1.223, 8.071], [1.43, 6.456, 8.071], [1.43, 11.688, 8.071], [1.43, 16.92, 8.071], [3.413, 3.55, 8.598], [3.413, 8.782, 8.598], [3.413, 14.015, 8.598], [3.413, 19.247, 8.598], [5.085, 2.394, 9.004], [5.085, 7.626, 9.004], [5.085, 12.858, 9.004], [5.085, 18.091, 9.004], [2.214, 4.996, 9.369], [2.214, 10.229, 9.369], [2.214, 15.461, 9.369], [2.214, 20.693, 9.369], [3.872, 0.945, 9.763], [3.872, 6.177, 9.763], [3.872, 11.41, 9.763], [3.872, 16.642, 9.763], [0.624, 3.881, 10.402], [0.624, 9.114, 10.402], [0.624, 14.346, 10.402], [0.624, 19.578, 10.402], [1.081, 1.329, 10.701], [1.07, 6.573, 10.721], [1.088, 11.806, 10.708], [1.091, 17.029, 10.707], [3.003, 4.255, 11.232], [2.986, 9.508, 11.269], [3.001, 14.746, 11.266], [3.012, 19.958, 11.229], [4.649, 0.217, 11.651], [4.631, 5.472, 11.662], [4.644, 10.702, 11.67], [4.657, 15.917, 11.668], [1.768, 2.846, 12.013], [1.751, 8.097, 12.067], [1.795, 13.302, 12.06], [1.8, 18.53, 12.025], [3.396, 1.618, 12.453], [3.359, 6.845, 12.475], [3.444, 12.127, 12.486], [3.459, 17.364, 12.463], [0.254, 3.97, 12.95], [0.229, 9.225, 12.989], [0.317, 14.481, 12.985], [0.323, 19.703, 12.96], [0.643, 1.326, 13.408], [0.581, 6.512, 13.429], [0.664, 11.782, 13.39], [0.697, 17.062, 13.421], [2.671, 3.685, 13.855], [2.631, 8.874, 13.946], [2.705, 14.131, 13.956], [2.749, 19.425, 13.856], [4.193, 2.432, 14.317], [4.128, 7.611, 14.39], [4.271, 12.865, 14.419], [4.274, 18.193, 14.353], [1.378, 4.985, 14.591], [1.346, 10.284, 14.644], [1.489, 15.535, 14.596], [1.497, 20.763, 14.572], [3.002, 1.104, 15.263], [2.86, 6.259, 15.318], [2.937, 11.52, 15.254], [3.101, 16.803, 15.23], [0.145, 3.694, 15.568], [0.146, 8.786, 15.598], [0.216, 14.338, 15.611], [0.278, 19.506, 15.576], [4.117, 16.001, 17.542], [6.783, 12.978, 17.378], [3.971, 24.181, 17.823], [5.898, 19.774, 18.13], [4.032, 31.144, 17.446], [6.631, 28.195, 17.491], [6.629, 16.853, 21.507], [4.066, 13.4, 21.536], [6.535, 23.934, 21.596], [3.872, 20.451, 21.795], [6.598, 30.913, 21.502], [4.018, 27.44, 21.467], [4.014, 16.914, 25.485], [6.579, 13.426, 25.485], [4.014, 23.891, 25.485], [6.579, 20.402, 25.485], [4.014, 30.867, 25.485], [6.579, 27.379, 25.485], [6.579, 16.914, 29.233], [4.014, 13.426, 29.233], [6.579, 23.891, 29.233], [4.014, 20.403, 29.233], [6.579, 30.867, 29.233], [4.014, 27.379, 29.233]]}, "work_of_adhesion_is_capped": "The calculated work to part is larger than the metal's own work of cohesion, so the work of adhesion is the latter. The work to part is the interface's, and a margin of under about 0.1 J/m² doesn't settle which would break first.", "notes_on_the_results": {"warnings": ["The first layer's atoms have moved sideways against one another by 0.7 Å in rms, so that layer has turned or rearranged under the rest of the film, and the results are for that structure. In PET-MAD this placing takes 0.68 J/m² to part, against a median of 0.67 for all 16."]}, "run_times": ["search of a film's placings with PET-MAD (120 atoms): 102 s on 16 vCPUs (AMD EPYC).", "r²SCAN+rVV10 relaxation of a slab, 5 runs (24 to 120 atoms): 25 to 515 s each on 16 vCPUs (AMD EPYC, Intel Xeon).", "r²SCAN+rVV10 levels of a slab (120 atoms): 109 s on 16 vCPUs (Intel Xeon)."]}